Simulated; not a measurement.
{"formula": "Sc2Mn2GeSiC", "space_group": "Cm", "property": "electric field gradients and quadrupole couplings", "method": {"name": "r²SCAN", "program": "dft", "known_error": "In our tests on 74 crystals, none a known magnet or with a U, 83 quadrupole couplings lay typically 10% from the measured ones, but small ones can be far off, and in four salts with nearly degenerate d orbitals Fe's Mössbauer splittings were mostly 1.6 to 3 times too large."}, "notes": ["The gradients are for atoms at rest. Vzz is the tensor's principal value of largest size. A coupling is the size of eQVzz/h, for the isotope's tabulated quadrupole moment Q (Stone, IAEA, INDC(NDS)-0833, 2021). A site's number counts its element's sites in the structure's order.", "The gradients are those of the magnetic state, whose order, uneven filling of the orbitals or slight distortion can give a site a gradient or an asymmetry that the structure's symmetry forbids. Where it makes a site's atoms differ, the largest is given. An NQR line leaves out the hyperfine field of that order, which would split it.", "The remaining notes are on the crystal's structure and ground state.", "r²SCAN can give a metal moments that are too large, or that the real one lacks, and can choose the wrong order."], "values": {"sites": {"Sc1": {"Vzz_1e21_V_per_m2": -1.37, "asymmetry": 0.63, "Vzz_axis": "along b", "isotope": "45Sc", "quadrupole_coupling_size_MHz": 7.28, "highest_NQR_line_MHz": 1.49}, "Sc2": {"Vzz_1e21_V_per_m2": 1.8, "asymmetry": 0.63, "Vzz_axis": "at 86° to its shortest bond (to C)", "isotope": "45Sc", "quadrupole_coupling_size_MHz": 9.56, "highest_NQR_line_MHz": 1.96}, "Mn1": {"Vzz_1e21_V_per_m2": -4.59, "asymmetry": 0.02, "isotope": "55Mn", "quadrupole_coupling_size_MHz": 36.6, "highest_NQR_line_MHz": 11.0}, "Mn2": {"Vzz_1e21_V_per_m2": -4.65, "asymmetry": 0.32, "isotope": "55Mn", "quadrupole_coupling_size_MHz": 37.1, "highest_NQR_line_MHz": 10.9}, "Ge": {"Vzz_1e21_V_per_m2": 5.61, "asymmetry": 0.05, "isotope": "73Ge", "quadrupole_coupling_size_MHz": 26.6, "highest_NQR_line_MHz": 4.43}, "Si": {"Vzz_1e21_V_per_m2": 2.69, "asymmetry": 0.08}, "C": {"Vzz_1e21_V_per_m2": -2.21, "asymmetry": 0.15}}}, "structure": {"cell": {"a": 10.533, "b": 3.614, "c": 6.738, "beta": 125.88}, "sites": [["Sc", "2a", 0, 0, 0], ["Sc", "2a", 0.1285, 0, 0.5582], ["Mn", "2a", 0.361, 0, 0.1905], ["Mn", "2a", 0.7627, 0, 0.3547], ["Ge", "2a", 0.4268, 0, 0.6178], ["Si", "2a", 0.7077, 0, 0.9451], ["C", "2a", 0.5618, 0, 0.2762]], "relaxed_in": "r²SCAN", "starting_structure": "a calculated one from the Open Quantum Materials Database"}, "ground_state": {"method": "r²SCAN", "program": "dft", "energy_above_hull_meV_per_atom": 24, "magnetic_order": "ferrimagnetic"}, "notes_on_the_results": {"notes": ["At Mn1, Mn2, Ge, Si and C, a coarser mesh of k-points may change the gradient by up to a quarter, or by 0.04 × 10²¹ V/m² where it is small."]}, "run_times": {"this_property": ["r²SCAN single point with electric field gradients, 2 runs (7 atoms, spin-polarised): 1.9 min (1,728 k-points) and 4.4 min (3,840 k-points) on 16 vCPUs (AMD EPYC)."]}}